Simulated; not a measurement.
{"formula": "Co2Ni4Cu", "space_group": "R-3m", "property": "optical response and colour of a metal", "method": {"name": "r²SCAN", "program": "dft", "known_error": "In our tests on 21 metals, its reflectance near 633 nm missed the measured one by 4 percentage points in the median, but by 19 to 28 in copper, TiN and AuAl₂, and in an earlier test by 38 in VN."}, "notes": ["The spectrum is that of independent particles, without local fields or spin–orbit coupling. The free electrons' damping isn't calculated, but taken as 0.1 eV. The transitions between bands are smeared by 0.1 eV, and their lifetimes, which would smooth peaks and dips, are left out.", "A reflectance is a flat surface's at normal incidence, and the colour is that of its mirror reflection in daylight. They and ε are means over polarisations. The film is free-standing and has that mean ε, and the sunlight is AM1.5G. The sphere is far smaller than the wavelength, and a value for a range is a mean over photon energy.", "These are the figures of the magnetic order that is given, and can change much with that order. The plasma energy and colour can be far off if the moments are false.", "The lowest plasmon is taken as the first energy at which ε₁ rises through zero with an ε₂ under 2, or under 5 if that zero is sharp. The strongest peak of energy loss can lie far higher. Over 8 eV ε₁ often grazes zero, so the plasmon can be many eV wide, and another zero could have counted. Its energy hasn't been tested against measurement.", "The remaining notes are on the crystal's structure and ground state.", "r²SCAN puts the magnetic metals Cr, Fe and Co too low in energy beside many of their compounds, so one that has been made can seem unstable, most of all where that element is among its competing phases.", "r²SCAN can give a metal moments that are too large, or that the real one lacks, and can choose the wrong order."], "caution": "The crystal's structure or ground state is in some doubt; see the notes after the results.", "structure": {"cell": {"a": 2.463, "c": 42.763}, "sites": [["Co", "6c", 0, 0, 0.4289], ["Ni", "6c", 0, 0, 0.1429], ["Ni", "6c", 0, 0, 0.2846], ["Cu", "3a", 0, 0, 0]], "relaxed_in": "r²SCAN", "starting_structure": "a calculated one from the Alexandria database"}, "values": {"unscreened_plasma_energy_of_free_electrons_eV": 7.03, "least_unscreened_plasma_energy_over_polarisations_eV": 5.95, "polarisation_of_plasmon_and_onset": "across c", "lowest_plasmon_eV": 11.45, "interband_onset_eV": null, "reflectance_percent": {"450 nm": 63, "550 nm": 64, "633 nm": 68, "650 nm": 69}, "permittivity_at_633_nm": {"ε1": -13, "ε2": 20}, "interband_ε2": {"0.5 eV": 68, "0.75 eV": 44, "1 eV": 31, "1.25 eV": 30, "1.5 eV": 26, "2 eV": 19, "3 eV": 13, "5 eV": 4.1}, "plasmonic_quality_−ε1/ε2_at_633_nm": 0.64, "colour_CIELAB": {"L*": 84, "a*": 2, "b*": 1, "C*": 2}, "sunlight_absorbed_by_an_opaque_piece_percent": 27, "daylight_through_a_10_nm_film_percent": 22, "width_of_hyperbolic_range_eV": 0.0, "absorption_of_a_small_sphere_in_water_um2_per_um3": {"400 to 700 nm": 14, "700 to 1350 nm": 3.4}, "mean_interband_ε2_from_800_to_2500_nm": 37}, "ground_state": {"method": "r²SCAN", "program": "dft", "energy_above_hull_meV_per_atom": 31, "magnetic_order": "ferromagnetic", "kind_of_order_is_decided_in_this_method": false}, "notes_on_the_results": {"notes": ["The free electrons' plasma energy is 7.03 eV (7.5 across c and 6.0 along c). The plasmon is given for light polarised across c, where the crystal conducts best. That polarisation's ε₁ first rises through zero at 10.29 eV, but with an ε₂ of 2.2 that is too damped to count as a plasmon. With such a loss a zero counts only if its width is under a fifth of its energy, and this one's width is more than that energy. The lowest zero that is sharp, or has little loss, is the plasmon at 11.45 eV.", "Up to 8 eV, the mean ε₂ of the transitions between bands has a local peak of 5.7 at 6.4 eV. For light polarised across c, the ε₂ of the transitions between bands is already over 1 at 0.3 eV, the lowest energy that is looked at, so no onset is given. A clear window, in which it stays under 1 just above the plasmon, is looked for only where the plasmon lies under 5 eV.", "Between 0.5 and 5 eV, a small sphere of it in water absorbs with its most prominent peak at 4.87 eV, where its cross-section for each volume is 116 μm² per μm³ and ε is −2.3 + 4.1i. The sphere's plasmon needs ε₁ near −3.5 and a small ε₂.", "From 6.20 eV to 6.26 eV, ε₁ is negative for one polarisation and positive for another. But to count as hyperbolic it has to be larger in size than ε₂ in both, and no such range is 0.05 eV wide. Within that stretch it comes nearest at 6.24 eV, where ε is −0.77 + 5.2i across c and 0.07 + 5.5i along c.", "The remaining notes are on the crystal's structure and ground state.", "The magnetic order is undecided, since the lowest states are too close to rank with confidence."]}, "run_times": {"this_property": ["r²SCAN single point with independent-particle optics (7 atoms, 1,568 k-points, 126 bands, k·p interpolation between the k-points, spin-polarised): 96 s on 16 vCPUs (AMD EPYC)."]}}